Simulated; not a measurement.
{"formula": "Ba2InNbO6", "space_group": "Fm-3m", "property": "point defect", "of": {"defect": "Nb vacancy"}, "method": {"name": "HSE06 supercell at one k-point, with the atoms held where r²SCAN left them after a search in PBEsol, and corrected for its size", "program": "VASP 6.6.1, with our DFT code for the band gap and the permittivities, and pydefect 0.10.1 for the correction", "known_error": "This sort of defect wasn't checked systematically, but donors' levels deeper than 0.1 eV were 0.3 eV from measured ones on average, and anion vacancies' 0.5 eV."}, "notes": ["Each charge's spin was chosen at a k-point that splits degenerate levels, and in PBEsol unless another came close there, so a higher one may be the true one. Only the nearest neighbours are listed, so longer bonds may be left out.", "In such a compound of Nb, HSE06's gap may be too wide as well as too narrow, and the levels' depths err with it.", "The remaining notes are on the crystal's structure and ground state.", "In a wide-gap oxide of Ti, V, Nb, Ta, Mo or W, the gap in r²SCAN is typically 0 to 15% below the measured edge of absorption, by our tests."], "caution": "Some of these results are doubtful; see the notes after them.", "values": {"host_band_gap_eV": 5.12, "stable_charges": [3, 2, -1, -5], "further_charges_may_be_stable": true, "transition_levels": [{"charges": "+3/+2", "above_valence_band_eV": 1.01, "below_conduction_band_eV": 4.11}, {"charges": "+2/-1", "above_valence_band_eV": 1.65, "below_conduction_band_eV": 3.47}, {"charges": "-1/-5", "above_valence_band_eV": null, "below_conduction_band_eV": null}]}, "structure": {"cell": {"a": 8.307}, "sites": [["Ba", "8c", 0.25, 0.25, 0.25], ["In", "4a", 0, 0, 0], ["Nb", "4b", 0.5, 0.5, 0.5], ["O", "24e", 0.2603, 0, 0]], "relaxed_in": "r²SCAN", "starting_structure": "a calculated one from the Materials Project"}, "ground_state": {"method": "r²SCAN", "program": "our DFT code", "energy_above_hull_meV_per_atom": 0, "magnetic_order": "none"}, "notes_on_the_results": {"notes": ["Charges from +3 to −5 were calculated, in a supercell of 60 atoms whose images lie 10.2 Å apart. There, at one mean-value k-point, away from Γ, VASP relaxed 62 defect structures with PBEsol, and then, with r²SCAN, the best at each charge that the defect held. A relaxation stops, often at its first step in the second functional, once it is predicted to gain under 4 meV more in the first or 8 meV in the second, and that gain is counted. One that runs out of steps may have up to 50 meV left. The size correction (after Kumagai and Oba) uses a static permittivity of 29.", "VASP then ran HSE06 on nine of the defect's structures and on the perfect cell, with the atoms held. Those are the states that were stable in r²SCAN or might become so, and the hybrid hasn't tested any other charge. The valence-band top is the perfect cell's highest level, moved by r²SCAN's step from its k-point to the true top, and the gap of 5.1 eV is HSE06's by our DFT code.", "A hybrid can put a charge's structures and spins in another order than r²SCAN does, and tends to favour bonds between anions. So any other one that r²SCAN had relaxed was to be repeated too, if by r²SCAN's differences of energy it would come within 0.2 eV of being stable in HSE06, or within 0.8 eV where it has more such bonds than r²SCAN's choice. That added one run, at a charge of +2, but that changes none of the stable states.", "As the Fermi level rises through the gap, the defect's charge goes from +3 to +2, then −1, then −5. (+3/+2) lies 1.01 eV above the valence-band top and 4.11 eV below the conduction-band bottom. (+2/−1) lies 1.65 eV above the valence-band top and 3.47 eV below the conduction-band bottom. It takes more than one electron at once (negative U), and there the charge +1 lies 0.70 eV higher and 0 lies 0.08 eV higher.", "At a charge of −5, its 6 nearest O (at first 1.99 Å away) move about 0.2 Å outwards. At a charge of −1, one O atom nearby moves 1.6 Å towards the site, and then has 2 O at 1.48 Å. At a charge of +2, with one unpaired electron and 86% of the atoms' spin on two O, one O atom nearby moves 1.6 Å, and then has 2 O at 1.46 Å, while one other O atom moves 1.4 Å, and 5 atoms have between them formed 3 O–O bonds of 1.37 to 1.46 Å. At a charge of +3, with two unpaired electrons and 73% of the atoms' spin on three O, one O atom nearby moves 1.6 Å, and then has 2 O at 1.41 Å, while one other O atom moves 1.6 Å, and 5 atoms have between them formed 3 O–O bonds of 1.35 to 1.42 Å.", "At a charge of +2, HSE06 leaves a force of 1.6 eV/Å, net of any in the perfect cell, on an atom, so that state might gain up to some tenths of an eV by relaxing.", "At a charge of −3 or above, the vacancy's holes can bond the anions around it in many ways. So further starting structures brought those anions together, or moved one towards the empty site. The most promising new structures, if any, were also relaxed in r²SCAN, and count where it finds them clearly lower. A still lower one isn't ruled out. At a charge of −5 the correction for the cell's size is 3.2 eV. It takes the charge as a point, and hasn't been tested here at so high a charge, so what rests on that state is less sure than usual. Not every starting structure settled in the search for a distortion that traps a hole at a charge of −5, so a lower state at a charge of −4 may have been missed.", "The study in r²SCAN has these doubts, which the hybrid hasn't tested. With the Fermi level at the conduction-band bottom, In on Nb's site and a distant vacancy of In together may cost less, so there this vacancy may turn into such a pair.", "Separate calculations, on this crystal or similar ones, suggest that, at a charge of −2, −3, −4 or −5, the vacancy may have a lower structure than this search found, in which an atom of another element has left its own site for the empty one. So the values that this is estimated to change most aren't given, and others may be off by some tenths of an eV. The other values and notes are for the structures that were found, which may persist behind a barrier that wasn't calculated."]}, "run_times": {"this_property": ["Our DFT code, r²SCAN single point (10 atoms, 4×4×4 k-mesh): 7 s on 4 vCPUs (AMD EPYC).", "Our DFT code, HSE06 single point (10 atoms, 4×4×4 k-mesh): 28 s on 16 vCPUs (AMD EPYC).", "Our DFT code, r²SCAN single point with band energies (10 atoms, 5×5×5 k-mesh, bands at 4 k-points): 13 s on 4 vCPUs (AMD EPYC).", "Our DFT code, r²SCAN DFPT Γ-point phonons, permittivity and Born charges with their ground state (10 atoms, 4×4×4 k-mesh, further k-points of its own for the field's response): 39 s on 4 vCPUs (AMD EPYC).", "pydefect, finite-size charge corrections, 86 runs: 1 to 4 s each on 4 vCPUs, summing to 3.3 min.", "Its runs, timed or not, include those on the perfect crystal, and the semilocal search for the defect's structures."]}}